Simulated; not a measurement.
{"material": "amorphous Mg₀.₆Si₀.₄O₁.₀₂N₀.₂₅ on GaN", "family": "amorphous insulators on GaN and silicon carbide", "design": {"channel": "GaN", "host": "Mg", "guest": "Si", "share": 0.4, "nitrogen": 0.2}, "what": "one periodic stack of amorphous Mg₀.₆Si₀.₄O₁.₀₂N₀.₂₅ and GaN(0001), with two interfaces", "formula": "Ga120Mg36H18N138O66Si24", "method": "Quenched from the melt with the learned potential PET-MAD, and partly relaxed in r²SCAN with the channel's inner planes held. The barriers use this stack's line-up, HSE06 edges for the channel, and dielectric-dependent PBE0 edges for the vibrating glass. The channel is two mirrored halves, whose backs are capped with hydrogen and face each other across a gap.", "check_against_measurements": {"summary": "Barriers for holes were compared with 18 photoemission values from three groups, mostly of simple oxides on GaN. A change of insulator within one group's values was 0.63 eV off, against 1.03 eV for predicting no change, but among the metal oxides alone it was hardly better than predicting no change. Barriers for electrons failed the same check (1.6 eV off, no better than no change), and oxynitrides, the interface's own dipole and the other properties are unchecked.", "properties": {"barrier for holes": {"bar": "missed, with an error in a change of 0.63 eV, where 0.5 was allowed and predicting no change gives 1.03", "least_change_taken_as_resolved": "0.65 eV"}}, "failed": {"barrier for electrons": "an error in a change of 1.63 eV, against a bar of 0.50 and 1.60 for predicting no change"}}, "known_limit": "Against 12 measured cases on GaN and SiC, ten of this method's conduction edges were within about 0.8 eV, as often high as low. MgO's was about 3 eV too low, and that of an oxide of Al and Ti 1.5 eV too high. So a change in the barrier for electrons between insulators was no better than predicting none.", "caveats": ["By our own rule, a cell is partly crystallised if its cations' strongest Bragg peak is over half a perfect crystal's. Glassy ones have 0.15 to 0.4 of it, and some lie between.", "The hybrid's gaps of these glasses can miss those of real films by about 2 eV either way. Silica's is 9.9 eV against a measured 8.9 (Afanas'ev and Stesmans, 2000), and MgO's barriers on GaN are 2.3 eV for holes and 0.1 for electrons, against a measured 1.2 and 2.8 (Supardan and colleagues, 2019)."], "why_null": "On GaN, this method put the conduction edge about 3 eV too low for MgO, and 1.5 eV too high for an oxide of Al and Ti, so it gives no barrier for electrons for insulators like those.", "against_photoemission": "This very pair wasn't compared. In the check's MgO on GaN, the insulator's conduction edge over the channel's valence edge is 2.91 eV below one group's measured value, and the barrier for holes is 1.12 eV above one group's measured value. Nitrogen moves the valence edge, and this design may miss by another amount.", "quench_ps": 13.8, "partly_crystallised": false, "strongest_bragg_peak_of_the_cations": 0.182, "barriers_ev": {"electrons": null, "holes": -0.63}, "r2scan_gap_at_one_k_point_ev": 0.222, "largest_force_left_ev_angstrom": 0.289, "structure_from_learned_potential": {"lattice_angstrom": [[9.567, 5.524, 0.0], [-9.567, 5.524, 0.0], [0.0, 0.0, 47.586]], "sites_fractional": [["Ga", 0.0069, 0.4986, 0.5887], ["Ga", 0.1716, 0.835, 0.5857], ["Ga", 0.9987, 0.9984, 0.5901], ["Ga", 0.1718, 0.3343, 0.5886], ["Ga", 0.3372, 0.6652, 0.5889], ["Ga", 0.3349, 0.1626, 0.5877], ["Ga", 0.5074, 0.4999, 0.5917], ["Ga", 0.6699, 0.8338, 0.5875], ["Ga", 0.5015, 0.0009, 0.5875], ["Ga", 0.6705, 0.3359, 0.5901], ["Ga", 0.8354, 0.6652, 0.5887], ["Ga", 0.8383, 0.1636, 0.5937], ["N", 0.1711, 0.6661, 0.5753], ["N", 0.3363, 0.0003, 0.5737], ["N", 0.1676, 0.165, 0.5769], ["N", 0.3412, 0.4998, 0.576], ["N", 0.501, 0.8329, 0.5762], ["N", 0.5024, 0.3318, 0.5765], ["N", 0.6696, 0.6656, 0.5759], ["N", 0.8352, 0.0012, 0.5754], ["N", 0.673, 0.1694, 0.5778], ["N", 0.8392, 0.4989, 0.5763], ["N", 0.0012, 0.8327, 0.5763], ["N", 0.0015, 0.3296, 0.577], ["Ga", 0.1673, 0.666, 0.5343], ["Ga", 0.3341, 0.0006, 0.5335], ["Ga", 0.1663, 0.1662, 0.535], ["Ga", 0.335, 0.4999, 0.535], ["Ga", 0.4999, 0.833, 0.5346], ["Ga", 0.5007, 0.3338, 0.5351], ["Ga", 0.6665, 0.666, 0.5348], ["Ga", 0.8338, 0.0012, 0.5349], ["Ga", 0.6689, 0.1679, 0.5358], ["Ga", 0.834, 0.4995, 0.5349], ["Ga", 0.9993, 0.8335, 0.5347], ["Ga", 0.9992, 0.3317, 0.5354], ["N", 0.0, 0.5, 0.5216], ["N", 0.1667, 0.8333, 0.5216], ["N", 0.0, 0.0, 0.5216], ["N", 0.1667, 0.3333, 0.5216], ["N", 0.3333, 0.6667, 0.5216], ["N", 0.3333, 0.1667, 0.5216], ["N", 0.5, 0.5, 0.5216], ["N", 0.6667, 0.8333, 0.5216], ["N", 0.5, 0.0, 0.5216], ["N", 0.6667, 0.3333, 0.5216], ["N", 0.8333, 0.6667, 0.5216], ["N", 0.8333, 0.1667, 0.5216], ["Ga", 0.0, 0.5, 0.4805], ["Ga", 0.1667, 0.8333, 0.4805], ["Ga", 0.0, 0.0, 0.4805], ["Ga", 0.1667, 0.3333, 0.4805], ["Ga", 0.3333, 0.6667, 0.4805], ["Ga", 0.3333, 0.1667, 0.4805], ["Ga", 0.5, 0.5, 0.4805], ["Ga", 0.6667, 0.8333, 0.4805], ["Ga", 0.5, 0.0, 0.4805], ["Ga", 0.6667, 0.3333, 0.4805], ["Ga", 0.8333, 0.6667, 0.4805], ["Ga", 0.8333, 0.1667, 0.4805], ["N", 0.1667, 0.6667, 0.467], ["N", 0.3333, 1.0, 0.467], ["N", 0.1667, 0.1667, 0.467], ["N", 0.3333, 0.5, 0.467], ["N", 0.5, 0.8333, 0.467], ["N", 0.5, 0.3333, 0.467], ["N", 0.6667, 0.6667, 0.467], ["N", 0.8333, 1.0, 0.467], ["N", 0.6667, 0.1667, 0.467], ["N", 0.8333, 0.5, 0.467], ["N", 0.0, 0.8333, 0.467], ["N", 1.0, 0.3333, 0.467], ["Ga", 0.1667, 0.6667, 0.4259], ["Ga", 0.3333, 1.0, 0.4259], ["Ga", 0.1667, 0.1667, 0.4259], ["Ga", 0.3333, 0.5, 0.4259], ["Ga", 0.5, 0.8333, 0.4259], ["Ga", 0.5, 0.3333, 0.4259], ["Ga", 0.6667, 0.6667, 0.4259], ["Ga", 0.8333, 1.0, 0.4259], ["Ga", 0.6667, 0.1667, 0.4259], ["Ga", 0.8333, 0.5, 0.4259], ["Ga", 0.0, 0.8333, 0.4259], ["Ga", 1.0, 0.3333, 0.4259], ["N", 0.0, 0.5, 0.4124], ["N", 0.1667, 0.8333, 0.4124], ["N", 0.0, 0.0, 0.4124], ["N", 0.1667, 0.3333, 0.4124], ["N", 0.3333, 0.6667, 0.4124], ["N", 0.3333, 0.1667, 0.4124], ["N", 0.5, 0.5, 0.4124], ["N", 0.6667, 0.8333, 0.4124], ["N", 0.5, 0.0, 0.4124], ["N", 0.6667, 0.3333, 0.4124], ["N", 0.8333, 0.6667, 0.4124], ["N", 0.8333, 0.1667, 0.4124], ["Ga", 0.0, 0.5, 0.3713], ["Ga", 0.1667, 0.8333, 0.3713], ["Ga", 0.0, 0.0, 0.3713], ["Ga", 0.1667, 0.3333, 0.3713], ["Ga", 0.3333, 0.6667, 0.3713], ["Ga", 0.3333, 0.1667, 0.3713], ["Ga", 0.5, 0.5, 0.3713], ["Ga", 0.6667, 0.8333, 0.3713], ["Ga", 0.5, 0.0, 0.3713], ["Ga", 0.6667, 0.3333, 0.3713], ["Ga", 0.8333, 0.6667, 0.3713], ["Ga", 0.8333, 0.1667, 0.3713], ["N", 0.1667, 0.6667, 0.3579], ["N", 0.3333, 1.0, 0.3579], ["N", 0.1667, 0.1667, 0.3579], ["N", 0.3333, 0.5, 0.3579], ["N", 0.5, 0.8333, 0.3579], ["N", 0.5, 0.3333, 0.3579], ["N", 0.6667, 0.6667, 0.3579], ["N", 0.8333, 1.0, 0.3579], ["N", 0.6667, 0.1667, 0.3579], ["N", 0.8333, 0.5, 0.3579], ["N", 0.0, 0.8333, 0.3579], ["N", 1.0, 0.3333, 0.3579], ["H", 0.3333, 1.0, 0.3364], ["H", 0.1667, 0.1667, 0.3364], ["H", 0.3333, 0.5, 0.3364], ["H", 0.5, 0.8333, 0.3364], ["H", 0.6667, 0.6667, 0.3364], ["H", 0.6667, 0.1667, 0.3364], ["H", 0.8333, 0.5, 0.3364], ["H", 0.0, 0.8333, 0.3364], ["H", 1.0, 0.3333, 0.3364], ["Ga", 0.996, 0.4998, 0.0015], ["Ga", 0.1597, 0.8298, 0.997], ["Ga", 0.9933, 0.9945, 0.0066], ["Ga", 0.1601, 0.3266, 0.0015], ["Ga", 0.3265, 0.6596, 0.9996], ["Ga", 0.3331, 0.1667, 0.0004], ["Ga", 0.4964, 0.5005, 0.0048], ["Ga", 0.6704, 0.8347, 0.0005], ["Ga", 0.4833, 0.9861, 0.9972], ["Ga", 0.6597, 0.3349, 0.9985], ["Ga", 0.8232, 0.6613, 0.9994], ["Ga", 0.8283, 0.1681, 0.0062], ["N", 0.1644, 0.6669, 0.0132], ["N", 0.3255, 0.9965, 0.0127], ["N", 0.1626, 0.1617, 0.0133], ["N", 0.3248, 0.4941, 0.0148], ["N", 0.4979, 0.8277, 0.0119], ["N", 0.4979, 0.3317, 0.0152], ["N", 0.6643, 0.6683, 0.0151], ["N", 0.832, 0.0043, 0.0155], ["N", 0.6555, 0.1609, 0.0101], ["N", 0.8277, 0.4959, 0.0131], ["N", 0.9943, 0.8285, 0.0136], ["N", 0.9951, 0.3321, 0.0151], ["Ga", 0.1672, 0.6676, 0.0544], ["Ga", 0.3318, 0.9989, 0.0539], ["Ga", 0.168, 0.1674, 0.0554], ["Ga", 0.3324, 0.5002, 0.0554], ["Ga", 0.4995, 0.8323, 0.0539], ["Ga", 0.5002, 0.3328, 0.0555], ["Ga", 0.6675, 0.6674, 0.0555], ["Ga", 0.8323, 0.9995, 0.0568], ["Ga", 0.6629, 0.166, 0.0545], ["Ga", 0.8323, 0.4995, 0.0544], ["Ga", 0.0001, 0.8309, 0.055], ["Ga", 0.0007, 0.3346, 0.056], ["N", 0.0, 0.5, 0.068], ["N", 0.1667, 0.8333, 0.068], ["N", 0.0, 0.0, 0.068], ["N", 0.1667, 0.3333, 0.068], ["N", 0.3333, 0.6667, 0.068], ["N", 0.3333, 0.1667, 0.068], ["N", 0.5, 0.5, 0.068], ["N", 0.6667, 0.8333, 0.068], ["N", 0.5, 0.0, 0.068], ["N", 0.6667, 0.3333, 0.068], ["N", 0.8333, 0.6667, 0.068], ["N", 0.8333, 0.1667, 0.068], ["Ga", 0.0, 0.5, 0.1092], ["Ga", 0.1667, 0.8333, 0.1092], ["Ga", 0.0, 0.0, 0.1092], ["Ga", 0.1667, 0.3333, 0.1092], ["Ga", 0.3333, 0.6667, 0.1092], ["Ga", 0.3333, 0.1667, 0.1092], ["Ga", 0.5, 0.5, 0.1092], ["Ga", 0.6667, 0.8333, 0.1092], ["Ga", 0.5, 0.0, 0.1092], ["Ga", 0.6667, 0.3333, 0.1092], ["Ga", 0.8333, 0.6667, 0.1092], ["Ga", 0.8333, 0.1667, 0.1092], ["N", 0.1667, 0.6667, 0.1226], ["N", 0.3333, 1.0, 0.1226], ["N", 0.1667, 0.1667, 0.1226], ["N", 0.3333, 0.5, 0.1226], ["N", 0.5, 0.8333, 0.1226], ["N", 0.5, 0.3333, 0.1226], ["N", 0.6667, 0.6667, 0.1226], ["N", 0.8333, 1.0, 0.1226], ["N", 0.6667, 0.1667, 0.1226], ["N", 0.8333, 0.5, 0.1226], ["N", 0.0, 0.8333, 0.1226], ["N", 1.0, 0.3333, 0.1226], ["Ga", 0.1667, 0.6667, 0.1637], ["Ga", 0.3333, 1.0, 0.1637], ["Ga", 0.1667, 0.1667, 0.1637], ["Ga", 0.3333, 0.5, 0.1637], ["Ga", 0.5, 0.8333, 0.1637], ["Ga", 0.5, 0.3333, 0.1637], ["Ga", 0.6667, 0.6667, 0.1637], ["Ga", 0.8333, 1.0, 0.1637], ["Ga", 0.6667, 0.1667, 0.1637], ["Ga", 0.8333, 0.5, 0.1637], ["Ga", 0.0, 0.8333, 0.1637], ["Ga", 1.0, 0.3333, 0.1637], ["N", 0.0, 0.5, 0.1772], ["N", 0.1667, 0.8333, 0.1772], ["N", 0.0, 0.0, 0.1772], ["N", 0.1667, 0.3333, 0.1772], ["N", 0.3333, 0.6667, 0.1772], ["N", 0.3333, 0.1667, 0.1772], ["N", 0.5, 0.5, 0.1772], ["N", 0.6667, 0.8333, 0.1772], ["N", 0.5, 0.0, 0.1772], ["N", 0.6667, 0.3333, 0.1772], ["N", 0.8333, 0.6667, 0.1772], ["N", 0.8333, 0.1667, 0.1772], ["Ga", 0.0, 0.5, 0.2183], ["Ga", 0.1667, 0.8333, 0.2183], ["Ga", 0.0, 0.0, 0.2183], ["Ga", 0.1667, 0.3333, 0.2183], ["Ga", 0.3333, 0.6667, 0.2183], ["Ga", 0.3333, 0.1667, 0.2183], ["Ga", 0.5, 0.5, 0.2183], ["Ga", 0.6667, 0.8333, 0.2183], ["Ga", 0.5, 0.0, 0.2183], ["Ga", 0.6667, 0.3333, 0.2183], ["Ga", 0.8333, 0.6667, 0.2183], ["Ga", 0.8333, 0.1667, 0.2183], ["N", 0.1667, 0.6667, 0.2318], ["N", 0.3333, 1.0, 0.2318], ["N", 0.1667, 0.1667, 0.2318], ["N", 0.3333, 0.5, 0.2318], ["N", 0.5, 0.8333, 0.2318], ["N", 0.5, 0.3333, 0.2318], ["N", 0.6667, 0.6667, 0.2318], ["N", 0.8333, 1.0, 0.2318], ["N", 0.6667, 0.1667, 0.2318], ["N", 0.8333, 0.5, 0.2318], ["N", 0.0, 0.8333, 0.2318], ["N", 1.0, 0.3333, 0.2318], ["H", 0.3333, 1.0, 0.2532], ["H", 0.1667, 0.1667, 0.2532], ["H", 0.3333, 0.5, 0.2532], ["H", 0.5, 0.8333, 0.2532], ["H", 0.6667, 0.6667, 0.2532], ["H", 0.6667, 0.1667, 0.2532], ["H", 0.8333, 0.5, 0.2532], ["H", 0.0, 0.8333, 0.2532], ["H", 1.0, 0.3333, 0.2532], ["O", 0.9532, 0.6133, 0.9186], ["Mg", 0.3519, 0.1369, 0.7017], ["Mg", 0.3078, 0.1714, 0.9131], ["Si", 0.8178, 0.978, 0.64], ["O", 0.1145, 0.1266, 0.9101], ["O", 0.0374, 0.1124, 0.7723], ["Si", 0.1349, 0.4631, 0.9515], ["Mg", 0.4975, 0.8471, 0.8377], ["Mg", 0.3462, 0.315, 0.6442], ["O", 0.1891, 0.8514, 0.6249], ["O", 0.9967, 0.8279, 0.7716], ["O", 0.8223, 0.226, 0.8625], ["O", 0.8657, 0.8349, 0.7191], ["Si", 0.1072, 0.7914, 0.7875], ["Mg", 0.638, 0.4159, 0.8677], ["Si", 0.8226, 0.9522, 0.7074], ["Mg", 0.7625, 0.6644, 0.7616], ["O", 0.0619, 0.8945, 0.8778], ["O", 0.7537, 0.8783, 0.9656], ["Mg", 0.3141, 0.8064, 0.7547], ["Si", 0.4937, 0.3598, 0.9515], ["O", 0.2889, 0.2705, 0.6829], ["Mg", 0.3139, 0.4569, 0.6959], ["O", 0.992, 0.4106, 0.7459], ["O", 0.6224, 0.0451, 0.8277], ["O", 0.3324, 0.0174, 0.9195], ["N", 0.9386, 0.8573, 0.9273], ["O", 0.7024, 0.3257, 0.8957], ["Mg", 0.5207, 0.6724, 0.648], ["Mg", 0.1644, 0.934, 0.8424], ["O", 0.362, 0.2318, 0.8737], ["Si", 0.6212, 0.8581, 0.7543], ["Si", 0.1999, 0.8665, 0.6965], ["Mg", 0.0638, 0.2653, 0.7444], ["N", 0.6387, 0.7434, 0.9204], ["Si", 0.7749, 0.7776, 0.9427], ["Mg", 0.027, 0.6827, 0.6419], ["O", 0.672, 0.1322, 0.6818], ["N", 0.0501, 0.7483, 0.8214], ["O", 0.0538, 0.7226, 0.6818], ["O", 0.001, 0.4755, 0.9628], ["O", 0.5993, 0.0367, 0.8916], ["O", 0.0944, 0.5851, 0.8655], ["O", 0.2264, 0.1153, 0.8249], ["Mg", 0.6547, 0.1643, 0.6434], ["N", 0.8444, 0.3229, 0.8115], ["O", 0.3408, 0.9033, 0.8473], ["Mg", 0.0177, 0.2275, 0.9206], ["O", 0.453, 0.6446, 0.6851], ["O", 0.5459, 0.2665, 0.6995], ["O", 0.562, 0.5437, 0.7414], ["Si", 0.8643, 0.6642, 0.8241], ["Si", 0.3127, 0.497, 0.8134], ["Mg", 0.468, 0.7977, 0.7076], ["Mg", 0.0393, 0.9724, 0.7436], ["N", 0.5322, 0.4981, 0.6316], ["N", 0.72, 0.237, 0.7357], ["Si", 0.5695, 0.6803, 0.8873], ["O", 0.2799, 0.4362, 0.7367], ["Si", 0.7885, 0.1674, 0.8277], ["Mg", 0.2009, 0.7001, 0.8337], ["N", 0.1387, 0.8118, 0.9576], ["Si", 0.3256, 0.992, 0.6392], ["N", 0.8258, 0.1989, 0.922], ["Mg", 0.8879, 0.9399, 0.7934], ["N", 0.8196, 0.132, 0.6335], ["O", 0.5004, 0.4989, 0.9662], ["O", 0.289, 0.5937, 0.9615], ["O", 0.7143, 0.5438, 0.676], ["O", 0.6746, 0.8384, 0.6268], ["O", 0.2994, 0.7824, 0.9137], ["Mg", 0.4434, 0.5912, 0.9369], ["O", 0.4207, 0.9187, 0.962], ["Si", 0.7336, 0.1959, 0.8932], ["N", 0.4743, 0.0276, 0.73], ["O", 0.1497, 0.4097, 0.8015], ["O", 0.6187, 0.9885, 0.772], ["O", 0.4138, 0.5132, 0.7868], ["Mg", 0.7111, 0.9683, 0.913], ["O", 0.7222, 0.8181, 0.7722], ["N", 0.1609, 0.9795, 0.7122], ["O", 0.1315, 0.4384, 0.9183], ["O", 0.4445, 0.3743, 0.9205], ["Mg", 0.4447, 0.0615, 0.8129], ["O", 0.678, 0.3546, 0.6309], ["O", 0.7771, 0.5702, 0.796], ["O", 0.2762, 0.9122, 0.7871], ["Si", 0.9761, 0.7341, 0.9412], ["O", 0.1705, 0.4836, 0.6738], ["Si", 0.2959, 0.8817, 0.9389], ["O", 0.057, 0.5228, 0.6281], ["Mg", 0.8023, 0.916, 0.8509], ["O", 0.8344, 0.631, 0.6278], ["Mg", 0.1011, 0.5732, 0.7], ["Mg", 0.105, 0.2109, 0.8093], ["Mg", 0.2204, 0.6044, 0.8949], ["Mg", 0.1046, 0.1008, 0.6878], ["Si", 0.3559, 0.2548, 0.8396], ["Mg", 0.9153, 0.4329, 0.8492], ["Mg", 0.9796, 0.6742, 0.8788], ["O", 0.5117, 0.2793, 0.8306], ["Si", 0.5982, 0.1558, 0.7088], ["Si", 0.1875, 0.5016, 0.6404], ["N", 0.8215, 0.6676, 0.9608], ["O", 0.9107, 0.4077, 0.6962], ["Si", 0.4248, 0.5546, 0.7532], ["O", 0.9616, 0.9847, 0.6282], ["N", 0.8235, 0.5542, 0.8515], ["O", 0.5817, 0.5519, 0.8754], ["N", 0.3252, 0.9732, 0.6732], ["Mg", 0.3998, 0.9537, 0.8873], ["O", 0.8824, 0.0843, 0.8239], ["O", 0.3479, 0.6528, 0.8253], ["Mg", 0.6788, 0.3611, 0.8031], ["O", 0.4762, 0.0177, 0.6258], ["Si", 0.857, 0.3972, 0.7288], ["O", 0.8452, 0.8054, 0.826], ["O", 0.817, 0.5267, 0.7307], ["N", 0.9627, 0.1239, 0.7096], ["O", 0.1202, 0.661, 0.7745], ["O", 0.3968, 0.5956, 0.8957], ["O", 0.1207, 0.3166, 0.9635], ["Mg", 0.0129, 0.4572, 0.7857], ["Mg", 0.8758, 0.6839, 0.6996], ["N", 0.4494, 0.7222, 0.7508], ["O", 0.3608, 0.2139, 0.9631], ["Si", 0.6844, 0.5038, 0.6429], ["Si", 0.592, 0.109, 0.7574], ["O", 0.8081, 0.9284, 0.6725], ["O", 0.6065, 0.8049, 0.8647], ["O", 0.1934, 0.3632, 0.6281], ["O", 0.321, 0.1352, 0.6275], ["Si", 0.002, 0.9677, 0.8994], ["Mg", 0.3786, 0.4186, 0.8804], ["Mg", 0.8789, 0.2202, 0.684], ["N", 0.6704, 0.9146, 0.7212], ["Mg", 0.6194, 0.4534, 0.713], ["O", 0.5543, 0.1842, 0.782], ["O", 0.3331, 0.6384, 0.6284], ["N", 0.3158, 0.3845, 0.8378], ["Mg", 0.8245, 0.4021, 0.9315], ["O", 0.6387, 0.3543, 0.9591], ["O", 0.2467, 0.7628, 0.7139], ["O", 0.8716, 0.9831, 0.8881]]}, "structure_after_r2scan": {"lattice_angstrom": [[9.567, 5.524, 0.0], [-9.567, 5.524, 0.0], [0.0, 0.0, 47.586]], "sites_fractional": [["Ga", 0.0077, 0.4988, 0.5887], ["Ga", 0.1741, 0.8365, 0.586], ["Ga", 0.0004, 0.9993, 0.5902], ["Ga", 0.1717, 0.3348, 0.5891], ["Ga", 0.3392, 0.6662, 0.5892], ["Ga", 0.3362, 0.1644, 0.5877], ["Ga", 0.5076, 0.4989, 0.592], ["Ga", 0.6726, 0.8344, 0.5894], ["Ga", 0.5035, 0.0032, 0.5884], ["Ga", 0.6719, 0.3368, 0.5903], ["Ga", 0.8366, 0.6659, 0.5884], ["Ga", 0.8357, 0.16, 0.5927], ["N", 0.173, 0.6672, 0.5753], ["N", 0.3382, 0.0017, 0.5737], ["N", 0.1684, 0.1664, 0.5766], ["N", 0.3415, 0.5002, 0.576], ["N", 0.5043, 0.8349, 0.577], ["N", 0.5041, 0.3325, 0.5762], ["N", 0.6701, 0.6662, 0.5762], ["N", 0.8358, 0.9982, 0.575], ["N", 0.6727, 0.1705, 0.577], ["N", 0.8405, 0.4994, 0.5759], ["N", 0.0032, 0.8335, 0.5761], ["N", 0.0019, 0.3297, 0.5768], ["Ga", 0.1676, 0.6663, 0.5346], ["Ga", 0.3345, 0.0008, 0.5337], ["Ga", 0.1662, 0.1665, 0.5353], ["Ga", 0.335, 0.4999, 0.5353], ["Ga", 0.5007, 0.8336, 0.5354], ["Ga", 0.501, 0.334, 0.5353], ["Ga", 0.6664, 0.6664, 0.5353], ["Ga", 0.8335, 0.0002, 0.5351], ["Ga", 0.6685, 0.168, 0.5358], ["Ga", 0.8341, 0.4995, 0.535], ["Ga", 0.9996, 0.8338, 0.535], ["Ga", 0.9994, 0.3318, 0.5356], ["N", 0.0, 0.5, 0.5216], ["N", 0.1667, 0.8333, 0.5216], ["N", 0.0, 0.0, 0.5216], ["N", 0.1667, 0.3333, 0.5216], ["N", 0.3333, 0.6667, 0.5216], ["N", 0.3333, 0.1667, 0.5216], ["N", 0.5, 0.5, 0.5216], ["N", 0.6667, 0.8333, 0.5216], ["N", 0.5, 0.0, 0.5216], ["N", 0.6667, 0.3333, 0.5216], ["N", 0.8333, 0.6667, 0.5216], ["N", 0.8333, 0.1667, 0.5216], ["Ga", 0.0, 0.5, 0.4805], ["Ga", 0.1667, 0.8333, 0.4805], ["Ga", 0.0, 0.0, 0.4805], ["Ga", 0.1667, 0.3333, 0.4805], ["Ga", 0.3333, 0.6667, 0.4805], ["Ga", 0.3333, 0.1667, 0.4805], ["Ga", 0.5, 0.5, 0.4805], ["Ga", 0.6667, 0.8333, 0.4805], ["Ga", 0.5, 0.0, 0.4805], ["Ga", 0.6667, 0.3333, 0.4805], ["Ga", 0.8333, 0.6667, 0.4805], ["Ga", 0.8333, 0.1667, 0.4805], ["N", 0.1667, 0.6667, 0.467], ["N", 0.3333, 1.0, 0.467], ["N", 0.1667, 0.1667, 0.467], ["N", 0.3333, 0.5, 0.467], ["N", 0.5, 0.8333, 0.467], ["N", 0.5, 0.3333, 0.467], ["N", 0.6667, 0.6667, 0.467], ["N", 0.8333, 1.0, 0.467], ["N", 0.6667, 0.1667, 0.467], ["N", 0.8333, 0.5, 0.467], ["N", 0.0, 0.8333, 0.467], ["N", 1.0, 0.3333, 0.467], ["Ga", 0.1667, 0.6667, 0.4259], ["Ga", 0.3333, 1.0, 0.4259], ["Ga", 0.1667, 0.1667, 0.4259], ["Ga", 0.3333, 0.5, 0.4259], ["Ga", 0.5, 0.8333, 0.4259], ["Ga", 0.5, 0.3333, 0.4259], ["Ga", 0.6667, 0.6667, 0.4259], ["Ga", 0.8333, 1.0, 0.4259], ["Ga", 0.6667, 0.1667, 0.4259], ["Ga", 0.8333, 0.5, 0.4259], ["Ga", 0.0, 0.8333, 0.4259], ["Ga", 1.0, 0.3333, 0.4259], ["N", 0.0, 0.5, 0.4124], ["N", 0.1667, 0.8333, 0.4124], ["N", 0.0, 0.0, 0.4124], ["N", 0.1667, 0.3333, 0.4124], ["N", 0.3333, 0.6667, 0.4124], ["N", 0.3333, 0.1667, 0.4124], ["N", 0.5, 0.5, 0.4124], ["N", 0.6667, 0.8333, 0.4124], ["N", 0.5, 0.0, 0.4124], ["N", 0.6667, 0.3333, 0.4124], ["N", 0.8333, 0.6667, 0.4124], ["N", 0.8333, 0.1667, 0.4124], ["Ga", 0.0, 0.5, 0.3713], ["Ga", 0.1667, 0.8333, 0.3713], ["Ga", 0.0, 0.0, 0.3713], ["Ga", 0.1667, 0.3333, 0.3713], ["Ga", 0.3333, 0.6667, 0.3713], ["Ga", 0.3333, 0.1667, 0.3713], ["Ga", 0.5, 0.5, 0.3713], ["Ga", 0.6667, 0.8333, 0.3713], ["Ga", 0.5, 0.0, 0.3713], ["Ga", 0.6667, 0.3333, 0.3713], ["Ga", 0.8333, 0.6667, 0.3713], ["Ga", 0.8333, 0.1667, 0.3713], ["N", 0.1667, 0.6667, 0.3579], ["N", 0.3333, 1.0, 0.3579], ["N", 0.1667, 0.1667, 0.3579], ["N", 0.3333, 0.5, 0.3579], ["N", 0.5, 0.8333, 0.3579], ["N", 0.5, 0.3333, 0.3579], ["N", 0.6667, 0.6667, 0.3579], ["N", 0.8333, 1.0, 0.3579], ["N", 0.6667, 0.1667, 0.3579], ["N", 0.8333, 0.5, 0.3579], ["N", 0.0, 0.8333, 0.3579], ["N", 1.0, 0.3333, 0.3579], ["H", 0.3333, 1.0, 0.3364], ["H", 0.1667, 0.1667, 0.3364], ["H", 0.3333, 0.5, 0.3364], ["H", 0.5, 0.8333, 0.3364], ["H", 0.6667, 0.6667, 0.3364], ["H", 0.6667, 0.1667, 0.3364], ["H", 0.8333, 0.5, 0.3364], ["H", 0.0, 0.8333, 0.3364], ["H", 1.0, 0.3333, 0.3364], ["Ga", 0.9976, 0.5018, 0.0006], ["Ga", 0.1609, 0.8351, 0.9972], ["Ga", 0.9796, 0.9892, 0.0012], ["Ga", 0.1607, 0.3274, 0.0013], ["Ga", 0.3257, 0.6599, 0.9986], ["Ga", 0.3313, 0.1699, 0.9997], ["Ga", 0.4979, 0.5041, 0.0057], ["Ga", 0.6757, 0.8394, 0.0009], ["Ga", 0.4859, 0.9912, 0.9971], ["Ga", 0.6595, 0.3373, 0.9983], ["Ga", 0.8262, 0.6636, 0.998], ["Ga", 0.8297, 0.172, 0.0054], ["N", 0.1655, 0.6697, 0.0129], ["N", 0.3277, 0.0008, 0.0128], ["N", 0.1558, 0.1572, 0.0123], ["N", 0.3252, 0.4963, 0.0149], ["N", 0.4991, 0.829, 0.0111], ["N", 0.4977, 0.3339, 0.0154], ["N", 0.6687, 0.672, 0.0151], ["N", 0.8299, 0.0091, 0.0167], ["N", 0.6566, 0.1647, 0.0105], ["N", 0.8292, 0.498, 0.0127], ["N", 0.9937, 0.8314, 0.0131], ["N", 0.9963, 0.3352, 0.015], ["Ga", 0.1671, 0.6679, 0.0539], ["Ga", 0.3318, 0.9997, 0.0536], ["Ga", 0.1655, 0.165, 0.0541], ["Ga", 0.3317, 0.5001, 0.0553], ["Ga", 0.4997, 0.8323, 0.0534], ["Ga", 0.4999, 0.3325, 0.0554], ["Ga", 0.6687, 0.6683, 0.0553], ["Ga", 0.8334, 0.0005, 0.0566], ["Ga", 0.6632, 0.1663, 0.054], ["Ga", 0.8326, 0.5001, 0.0539], ["Ga", 0.9998, 0.8326, 0.054], ["Ga", 0.0005, 0.3347, 0.0556], ["N", 0.0, 0.5, 0.068], ["N", 0.1667, 0.8333, 0.068], ["N", 0.0, 0.0, 0.068], ["N", 0.1667, 0.3333, 0.068], ["N", 0.3333, 0.6667, 0.068], ["N", 0.3333, 0.1667, 0.068], ["N", 0.5, 0.5, 0.068], ["N", 0.6667, 0.8333, 0.068], ["N", 0.5, 0.0, 0.068], ["N", 0.6667, 0.3333, 0.068], ["N", 0.8333, 0.6667, 0.068], ["N", 0.8333, 0.1667, 0.068], ["Ga", 0.0, 0.5, 0.1092], ["Ga", 0.1667, 0.8333, 0.1092], ["Ga", 0.0, 0.0, 0.1092], ["Ga", 0.1667, 0.3333, 0.1092], ["Ga", 0.3333, 0.6667, 0.1092], ["Ga", 0.3333, 0.1667, 0.1092], ["Ga", 0.5, 0.5, 0.1092], ["Ga", 0.6667, 0.8333, 0.1092], ["Ga", 0.5, 0.0, 0.1092], ["Ga", 0.6667, 0.3333, 0.1092], ["Ga", 0.8333, 0.6667, 0.1092], ["Ga", 0.8333, 0.1667, 0.1092], ["N", 0.1667, 0.6667, 0.1226], ["N", 0.3333, 1.0, 0.1226], ["N", 0.1667, 0.1667, 0.1226], ["N", 0.3333, 0.5, 0.1226], ["N", 0.5, 0.8333, 0.1226], ["N", 0.5, 0.3333, 0.1226], ["N", 0.6667, 0.6667, 0.1226], ["N", 0.8333, 1.0, 0.1226], ["N", 0.6667, 0.1667, 0.1226], ["N", 0.8333, 0.5, 0.1226], ["N", 0.0, 0.8333, 0.1226], ["N", 1.0, 0.3333, 0.1226], ["Ga", 0.1667, 0.6667, 0.1637], ["Ga", 0.3333, 1.0, 0.1637], ["Ga", 0.1667, 0.1667, 0.1637], ["Ga", 0.3333, 0.5, 0.1637], ["Ga", 0.5, 0.8333, 0.1637], ["Ga", 0.5, 0.3333, 0.1637], ["Ga", 0.6667, 0.6667, 0.1637], ["Ga", 0.8333, 1.0, 0.1637], ["Ga", 0.6667, 0.1667, 0.1637], ["Ga", 0.8333, 0.5, 0.1637], ["Ga", 0.0, 0.8333, 0.1637], ["Ga", 1.0, 0.3333, 0.1637], ["N", 0.0, 0.5, 0.1772], ["N", 0.1667, 0.8333, 0.1772], ["N", 0.0, 0.0, 0.1772], ["N", 0.1667, 0.3333, 0.1772], ["N", 0.3333, 0.6667, 0.1772], ["N", 0.3333, 0.1667, 0.1772], ["N", 0.5, 0.5, 0.1772], ["N", 0.6667, 0.8333, 0.1772], ["N", 0.5, 0.0, 0.1772], ["N", 0.6667, 0.3333, 0.1772], ["N", 0.8333, 0.6667, 0.1772], ["N", 0.8333, 0.1667, 0.1772], ["Ga", 0.0, 0.5, 0.2183], ["Ga", 0.1667, 0.8333, 0.2183], ["Ga", 0.0, 0.0, 0.2183], ["Ga", 0.1667, 0.3333, 0.2183], ["Ga", 0.3333, 0.6667, 0.2183], ["Ga", 0.3333, 0.1667, 0.2183], ["Ga", 0.5, 0.5, 0.2183], ["Ga", 0.6667, 0.8333, 0.2183], ["Ga", 0.5, 0.0, 0.2183], ["Ga", 0.6667, 0.3333, 0.2183], ["Ga", 0.8333, 0.6667, 0.2183], ["Ga", 0.8333, 0.1667, 0.2183], ["N", 0.1667, 0.6667, 0.2318], ["N", 0.3333, 1.0, 0.2318], ["N", 0.1667, 0.1667, 0.2318], ["N", 0.3333, 0.5, 0.2318], ["N", 0.5, 0.8333, 0.2318], ["N", 0.5, 0.3333, 0.2318], ["N", 0.6667, 0.6667, 0.2318], ["N", 0.8333, 1.0, 0.2318], ["N", 0.6667, 0.1667, 0.2318], ["N", 0.8333, 0.5, 0.2318], ["N", 0.0, 0.8333, 0.2318], ["N", 1.0, 0.3333, 0.2318], ["H", 0.3333, 1.0, 0.2532], ["H", 0.1667, 0.1667, 0.2532], ["H", 0.3333, 0.5, 0.2532], ["H", 0.5, 0.8333, 0.2532], ["H", 0.6667, 0.6667, 0.2532], ["H", 0.6667, 0.1667, 0.2532], ["H", 0.8333, 0.5, 0.2532], ["H", 0.0, 0.8333, 0.2532], ["H", 1.0, 0.3333, 0.2532], ["O", 0.9768, 0.6298, 0.9179], ["Mg", 0.3322, 0.1414, 0.7038], ["Mg", 0.3181, 0.1991, 0.9128], ["Si", 0.8248, 0.9823, 0.6407], ["O", 0.1247, 0.1462, 0.9108], ["O", 0.0593, 0.1566, 0.7771], ["Si", 0.1356, 0.4606, 0.9505], ["Mg", 0.5087, 0.8821, 0.8415], ["Mg", 0.345, 0.3122, 0.6463], ["O", 0.1936, 0.8551, 0.6248], ["O", 0.0071, 0.8714, 0.7727], ["O", 0.8221, 0.2565, 0.8627], ["O", 0.8278, 0.8068, 0.7204], ["Si", 0.1126, 0.8178, 0.7851], ["Mg", 0.6553, 0.4576, 0.8676], ["Si", 0.8188, 0.9442, 0.7105], ["Mg", 0.7632, 0.6994, 0.7607], ["O", 0.0824, 0.9229, 0.8769], ["O", 0.8041, 0.8974, 0.9698], ["Mg", 0.3173, 0.8313, 0.752], ["Si", 0.5007, 0.376, 0.9522], ["O", 0.2617, 0.2627, 0.6832], ["Mg", 0.3055, 0.4519, 0.6969], ["O", 0.9775, 0.4098, 0.7501], ["O", 0.625, 0.0723, 0.8273], ["O", 0.3364, 0.0413, 0.9207], ["N", 0.9491, 0.8659, 0.925], ["O", 0.7041, 0.3559, 0.8968], ["Mg", 0.5256, 0.6657, 0.6488], ["Mg", 0.1768, 0.9504, 0.8406], ["O", 0.3731, 0.2642, 0.8743], ["Si", 0.619, 0.8865, 0.7535], ["Si", 0.1997, 0.8724, 0.6954], ["Mg", 0.0702, 0.2879, 0.7473], ["N", 0.6492, 0.768, 0.9237], ["Si", 0.7928, 0.7939, 0.9425], ["Mg", 0.0295, 0.6852, 0.6417], ["O", 0.6523, 0.1457, 0.683], ["N", 0.0618, 0.7641, 0.819], ["O", 0.0584, 0.7237, 0.681], ["O", 0.0045, 0.4788, 0.9621], ["O", 0.5942, 0.0655, 0.8899], ["O", 0.1045, 0.6058, 0.8658], ["O", 0.2917, 0.1329, 0.8247], ["Mg", 0.6653, 0.1712, 0.6444], ["N", 0.8458, 0.3524, 0.8114], ["O", 0.3434, 0.9148, 0.8478], ["Mg", 0.0059, 0.2342, 0.9099], ["O", 0.4654, 0.6308, 0.6863], ["O", 0.5278, 0.2934, 0.6981], ["O", 0.5596, 0.5598, 0.7437], ["Si", 0.8791, 0.6966, 0.8237], ["Si", 0.3198, 0.5274, 0.8159], ["Mg", 0.4664, 0.7842, 0.7065], ["Mg", 0.059, 0.0182, 0.7449], ["N", 0.5341, 0.4945, 0.6317], ["N", 0.7106, 0.2517, 0.734], ["Si", 0.578, 0.7097, 0.8901], ["O", 0.277, 0.4552, 0.7377], ["Si", 0.7883, 0.1981, 0.8278], ["Mg", 0.2126, 0.7137, 0.8337], ["N", 0.1489, 0.8288, 0.9579], ["Si", 0.3271, 0.9995, 0.6394], ["N", 0.8231, 0.2166, 0.9205], ["Mg", 0.9043, 0.9741, 0.7932], ["N", 0.8072, 0.1196, 0.6308], ["O", 0.5137, 0.5158, 0.9678], ["O", 0.2896, 0.5962, 0.9607], ["O", 0.7264, 0.5553, 0.6752], ["O", 0.684, 0.8326, 0.629], ["O", 0.3058, 0.8073, 0.9134], ["Mg", 0.4481, 0.5933, 0.9373], ["O", 0.4339, 0.9405, 0.9611], ["Si", 0.7293, 0.2232, 0.8928], ["N", 0.4534, 0.0669, 0.7305], ["O", 0.1547, 0.475, 0.8078], ["O", 0.6008, 0.0108, 0.7694], ["O", 0.4066, 0.534, 0.7879], ["Mg", 0.7097, 0.9895, 0.9082], ["O", 0.7312, 0.862, 0.7715], ["N", 0.137, 0.9672, 0.7111], ["O", 0.1366, 0.4438, 0.9171], ["O", 0.4511, 0.4019, 0.9221], ["Mg", 0.4348, 0.0769, 0.8106], ["O", 0.6847, 0.3584, 0.6304], ["O", 0.7877, 0.6075, 0.7956], ["O", 0.2833, 0.9304, 0.7852], ["Si", 0.9901, 0.7467, 0.9402], ["O", 0.183, 0.5008, 0.6737], ["Si", 0.3059, 0.9046, 0.939], ["O", 0.062, 0.5272, 0.6275], ["Mg", 0.8171, 0.9474, 0.8509], ["O", 0.8383, 0.6328, 0.6269], ["Mg", 0.1036, 0.5796, 0.6995], ["Mg", 0.0972, 0.2643, 0.8125], ["Mg", 0.2226, 0.6245, 0.8966], ["Mg", 0.0757, 0.0909, 0.6867], ["Si", 0.3772, 0.2845, 0.8398], ["Mg", 0.9237, 0.4652, 0.8482], ["Mg", 0.9981, 0.7023, 0.8787], ["O", 0.5433, 0.3517, 0.833], ["Si", 0.5782, 0.1831, 0.7079], ["Si", 0.1912, 0.5059, 0.6405], ["N", 0.8334, 0.6751, 0.9592], ["O", 0.9189, 0.4073, 0.6993], ["Si", 0.4237, 0.5737, 0.7542], ["O", 0.9678, 0.9897, 0.628], ["N", 0.8405, 0.5937, 0.8522], ["O", 0.5873, 0.5848, 0.8758], ["N", 0.3227, 0.9881, 0.6733], ["Mg", 0.3945, 0.9783, 0.887], ["O", 0.8871, 0.1188, 0.8255], ["O", 0.3776, 0.6823, 0.8304], ["Mg", 0.6843, 0.3965, 0.8028], ["O", 0.4788, 0.0268, 0.6261], ["Si", 0.8573, 0.4119, 0.7301], ["O", 0.869, 0.8441, 0.8264], ["O", 0.8196, 0.5397, 0.7304], ["N", 0.9601, 0.1091, 0.7187], ["O", 0.1121, 0.6905, 0.7674], ["O", 0.4055, 0.6234, 0.8975], ["O", 0.1254, 0.3208, 0.9639], ["Mg", 0.013, 0.499, 0.7862], ["Mg", 0.8897, 0.6956, 0.7008], ["N", 0.4524, 0.7419, 0.7503], ["O", 0.3658, 0.2309, 0.9633], ["Si", 0.6899, 0.5066, 0.6428], ["Si", 0.577, 0.1366, 0.7568], ["O", 0.843, 0.9566, 0.6742], ["O", 0.6257, 0.8468, 0.8701], ["O", 0.1945, 0.3666, 0.6281], ["O", 0.3202, 0.1395, 0.6267], ["Si", 0.0185, 0.9889, 0.8992], ["Mg", 0.3827, 0.4485, 0.8788], ["Mg", 0.8155, 0.1754, 0.7061], ["N", 0.6684, 0.9378, 0.719], ["Mg", 0.6203, 0.4842, 0.7125], ["O", 0.5551, 0.2173, 0.7826], ["O", 0.3392, 0.6408, 0.6284], ["N", 0.3009, 0.3891, 0.8366], ["Mg", 0.8342, 0.4222, 0.931], ["O", 0.6421, 0.365, 0.9596], ["O", 0.2606, 0.7748, 0.711], ["O", 0.8927, 0.0168, 0.8883]]}, "definitions": "The barrier for holes is the channel's valence edge less the insulator's, and that for electrons is the insulator's conduction edge less the channel's. By our own rule, the glass's valence edge passes over one filled level for every 20 anions, which in oxides usually puts it 0.2 to 0.7 eV under the highest, and with nitrogen can put it further. Its conduction edge passes over up to as many empty levels that are spread over fewer than ten atoms.", "run_times": ["r²SCAN and HSE06 on the channel's crystal (4 atoms): 11 s on 16 vCPUs (Intel Xeon).", "melt, quench and vibrations of the glass with PET-MAD, 6 runs (125 atoms): 2,626 to 3,524 s each on 4 vCPUs (AMD EPYC).", "r²SCAN relaxation of the glass in the DFT code, 6 runs (125 atoms): 134 to 455 s each on 16 vCPUs (AMD EPYC, Intel Xeon).", "levels of the glass in the DFT code, once with HSE06 and twice with dielectric-dependent PBE0, 6 runs (125 atoms): 234 to 472 s each on 16 vCPUs (AMD EPYC, Intel Xeon).", "melt and quench of the insulator on the channel with PET-MAD, 10 runs (312 atoms): 884 to 1,759 s each on 16 vCPUs (AMD EPYC, Intel Xeon).", "r²SCAN relaxation of the stack in the DFT code, 10 runs (402 atoms): 502 to 1,183 s each on 16 vCPUs (AMD EPYC, Intel Xeon)."]}